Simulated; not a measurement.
{"material": "amorphous SiO₂/largely crystalline HfO₂ with an oxide layer of 75% Sm and 25% P", "family": "dipole layers between amorphous silica and largely crystalline hafnia", "design": {"dopant": "Sm", "codopant": "P", "share": 25}, "added_cations_1e14_per_cm2": {"P": 1.81, "Sm": 5.44}, "method": "Learned potentials made this structure. NEP89 quenched the two films, and PET-MAD relaxed them, and then, with every mass set to 25 u, melted the middle of the stack at 5000 K, held it at 3200 K for 4.5 ps, cooled it to 1400 K in 9 ps and then to 100 K, and relaxed it. r²SCAN in our DFT code at 500 eV (PAW, Γ point, dipole correction) then relaxed it for up to 12 steps, towards 0.12 eV/Å. Atoms tagged 0 stayed where the potentials put them, and those tagged 2 moved as one body. The undoped stacks' and crystalline oxides' values were calculated beforehand in our DFT code, with the same PAW files. A threshold shift is the vacuum step of a blank, which is the same stack with a layer of HfO₂, less this stack's. The learned potential is poor for open 4f shells, so it melted Y in place of Sm, and only the DFT relaxation tells the two apart. There Sm is trivalent, with its 4f electrons held in the core, so their levels are left out of the gap. In trials with P alone, no chain of bonds joined the silica to the hafnia in 3 of 16 cells. The shift of such a cell is that of two separate faces with the oxide between them, and not of a bonded gate stack.", "check_against_measurements": "This method missed its check: for six elements, differences between mean shifts were 0.32 V off, where 0.25 was allowed and predicting no change gives 0.44. That supports a large change's direction, and not its size. The other quantities are unchecked. No measured shift was compared for P. No measured shift was compared for Sm.", "limits": "There is no silicon channel, gate metal or fixed charge, and the layer was put at the interface by hand. The potentials have no explicit long-range electrostatics. PET-MAD's energies favour large dipoles more than r²SCAN's do, so it probably exaggerates differences between layers. The slab's free faces can set its gap. The melt's height is fixed by an assumed volume for each oxide, which the added thickness mostly repeats.", "note": "This is one small glass. Its step scatters from glass to glass by 0.6 to 1.2 V, depending on the layer, so only the mean of many is a prediction. A state's shares are as our DFT code divides it among the atoms, and another division would give other shares.", "caution": "Some of these results are doubtful; see the notes after them.", "zero_of_the_shifts": "The blank only adds HfO₂ to HfO₂, which should shift nothing, yet its vacuum step lies 0.26 ± 0.05 V from that of the stack with no layer, for an unknown cause. So the zero of these shifts is unsure by about that much, and those from the blank were mostly more negative than the measured ones.", "threshold_shift_of_all_cells_V": {"mean": -0.531, "standard_error": 0.08, "cells": 126, "mean_from_the_stack_with_no_layer": -0.278}, "r2SCAN": {"vacuum_step_hafnia_less_silica_eV": -3.425, "slab_gap_eV": 2.377, "highest_filled_state_shares": {"O": 0.95, "Si": 0.03, "Hf": 0.0, "Sm": 0.02, "P": 0.0}, "lowest_empty_state_shares": {"O": 0.41, "Si": 0.0, "Hf": 0.58, "Sm": 0.0, "P": 0.01}, "threshold_shift_V": 1.735, "largest_force_left_eV_per_angstrom": 0.116, "dopants": {"P": {"effective_coordination_number": 3.88, "oxygen_bond_angstrom": 1.534, "share_of_its_oxygens_on_Si": 0.25, "share_of_its_oxygens_on_Hf": 0.5}, "Sm": {"effective_coordination_number": 5.19, "oxygen_bond_angstrom": 2.299, "share_of_its_oxygens_on_Si": 0.65, "share_of_its_oxygens_on_Hf": 0.31}}, "Si_O_Si_bridges": 39, "oxygens_on_one_Si": 18, "O_O_bonds": 0}, "structure_from_the_learned_potentials": {"cell_angstrom": [10.5, 10.5, 30.0], "elements": "O O O O O O O O O Si O O Si Si O Si Si Si O O O O O O O Si O O O O O Si O O O O O O O O O O Si Si Si O Si O O O Si O O O Si Si O O Si Si Si O Si O Si Si O O Si O Si Si O Hf O O O O O O O Hf Hf O O O Hf Hf O Hf O O O Hf Hf O Hf O O O Hf O O O O O O Hf O O O O Hf O O Hf O Hf Hf O O O O Hf O Hf O O O O O Hf O Hf Hf O Hf Hf O Hf O Hf O O Sm P O O Sm O O P Sm O O O O Sm O Sm O O O Sm O O", "tags": "1001000100101011101011011101100011011110001100100000001011101111101100002221211212211121211222111111121212112122211111221221121112222212212221221111111111111111111111", "positions_angstrom": [[2.081, 1.541, 10.875], [7.977, 2.748, 7.097], [0.426, 9.484, 7.68], [5.109, 1.315, 15.402], [2.584, 2.646, 5.97], [4.185, 0.449, 6.431], [9.515, 9.741, 5.493], [1.563, 5.688, 10.082], [2.039, 4.202, 7.996], [7.746, 1.691, 8.293], [3.901, 9.568, 14.866], [6.371, 1.012, 7.836], [2.831, 0.872, 9.611], [0.568, 9.525, 6.053], [6.533, 5.402, 16.955], [5.324, 5.199, 9.948], [1.076, 6.04, 11.602], [9.56, 9.828, 8.467], [7.269, 3.74, 14.804], [1.297, 8.131, 5.556], [8.724, 6.305, 10.166], [4.436, 1.275, 9.58], [8.597, 4.931, 5.856], [7.871, 7.939, 11.783], [7.552, 2.175, 9.793], [1.99, 1.432, 12.506], [0.085, 3.268, 6.468], [0.229, 4.334, 14.897], [5.804, 6.611, 10.637], [8.351, 9.051, 7.712], [9.152, 0.88, 8.297], [5.559, 10.349, 7.089], [2.341, 6.281, 12.525], [9.211, 9.782, 13.553], [2.138, 6.81, 7.732], [3.225, 9.798, 9.966], [9.483, 9.092, 9.943], [9.306, 2.772, 13.366], [1.432, 2.791, 13.138], [9.245, 4.48, 8.44], [2.243, 1.184, 8.122], [7.773, 6.522, 7.807], [0.118, 3.75, 13.402], [5.255, 8.826, 15.557], [9.147, 3.828, 6.931], [1.614, 5.299, 5.673], [0.239, 9.7, 13.926], [8.038, 7.598, 5.47], [1.598, 0.23, 5.72], [6.657, 4.666, 9.067], [1.607, 3.85, 6.478], [4.051, 5.562, 8.99], [10.165, 6.702, 6.836], [6.602, 9.758, 5.949], [7.918, 2.412, 14.122], [1.216, 6.734, 6.396], [3.5, 1.192, 13.196], [4.985, 4.032, 10.985], [4.855, 10.076, 9.749], [2.69, 1.112, 6.553], [6.374, 7.08, 12.094], [0.098, 7.365, 11.522], [9.198, 7.708, 10.818], [5.954, 10.256, 10.886], [3.818, 0.701, 14.721], [8.066, 5.465, 8.987], [6.539, 5.848, 13.083], [6.987, 1.61, 13.064], [8.619, 6.443, 6.434], [5.19, 9.317, 8.321], [2.451, 5.576, 8.744], [8.099, 9.102, 6.1], [5.583, 3.991, 22.712], [4.114, 7.492, 24.1], [2.818, 2.245, 24.475], [7.12, 7.587, 18.857], [5.26, 9.241, 24.525], [6.9, 5.824, 20.858], [9.895, 0.565, 18.869], [8.113, 3.993, 22.522], [7.131, 4.06, 19.09], [6.7, 5.741, 23.003], [1.449, 2.244, 23.0], [4.556, 7.235, 19.196], [2.224, 5.746, 20.831], [9.478, 9.081, 20.367], [1.451, 9.243, 22.998], [2.917, 3.901, 20.326], [0.012, 2.241, 24.526], [3.284, 0.559, 20.501], [2.026, 3.486, 18.598], [2.819, 9.246, 24.472], [2.817, 5.747, 24.474], [4.114, 0.491, 24.102], [8.59, 4.13, 20.428], [9.566, 3.731, 18.552], [5.661, 2.497, 19.348], [5.361, 9.353, 17.129], [6.312, 2.388, 17.44], [4.594, 4.331, 19.279], [5.719, 9.203, 19.175], [2.864, 7.493, 22.515], [1.74, 9.427, 20.641], [5.258, 5.741, 24.525], [4.254, 9.26, 20.664], [8.068, 5.744, 24.479], [6.946, 2.032, 20.805], [6.638, 0.618, 16.551], [0.333, 3.994, 22.713], [6.968, 9.313, 20.874], [0.334, 7.494, 22.712], [0.012, 9.243, 24.525], [9.364, 7.493, 24.105], [1.68, 2.085, 20.723], [9.521, 5.876, 20.395], [6.012, 5.815, 18.808], [7.236, 0.127, 18.617], [0.418, 9.348, 19.013], [4.112, 3.99, 24.103], [8.114, 0.493, 22.521], [9.494, 2.289, 20.659], [8.07, 2.245, 24.48], [8.115, 7.492, 22.521], [0.348, 2.363, 19.033], [3.418, 5.028, 15.204], [6.701, 2.243, 23.005], [4.195, 2.339, 20.83], [6.612, 9.58, 15.06], [1.703, 0.022, 17.737], [2.863, 0.493, 22.516], [5.586, 0.493, 22.713], [9.366, 0.492, 24.104], [0.335, 0.493, 22.709], [1.449, 5.744, 22.999], [3.004, 7.592, 20.392], [5.26, 2.242, 24.53], [6.702, 9.242, 23.002], [8.358, 0.479, 20.336], [5.588, 7.492, 22.712], [9.364, 3.992, 24.107], [8.069, 9.245, 24.478], [8.295, 7.411, 20.482], [2.861, 3.993, 22.519], [0.011, 5.743, 24.528], [5.962, 2.166, 11.1], [1.273, 0.765, 16.438], [0.599, 2.071, 16.881], [1.104, 0.187, 12.946], [5.591, 5.23, 14.877], [0.123, 4.831, 12.204], [0.706, 5.702, 17.43], [1.094, 7.145, 17.417], [2.839, 7.264, 14.301], [2.152, 7.485, 16.428], [10.365, 8.115, 17.491], [8.128, 1.55, 15.565], [4.678, 0.65, 19.035], [7.984, 3.731, 16.908], [1.021, 8.354, 14.11], [1.828, 4.16, 16.273], [0.389, 10.455, 15.526], [4.966, 7.295, 15.372], [1.695, 7.601, 18.851], [7.174, 9.81, 12.869], [5.572, 8.286, 12.784], [2.545, 1.262, 15.676]]}, "structure_after_r2SCAN": {"cell_angstrom": [10.5, 10.5, 30.0], "elements": "O O O O O O O O O Si O O Si Si O Si Si Si O O O O O O O Si O O O O O Si O O O O O O O O O O Si Si Si O Si O O O Si O O O Si Si O O Si Si Si O Si O Si Si O O Si O Si Si O Hf O O O O O O O Hf Hf O O O Hf Hf O Hf O O O Hf Hf O Hf O O O Hf O O O O O O Hf O O O O Hf O O Hf O Hf Hf O O O O Hf O Hf O O O O O Hf O Hf Hf O Hf Hf O Hf O Hf O O Sm P O O Sm O O P Sm O O O O Sm O Sm O O O Sm O O", "tags": "1001000100101011101011011101100011011110001100100000001011101111101100002221211212211121211222111111121212112122211111221221121112222212212221221111111111111111111111", "positions_angstrom": [[2.253, 1.786, 10.865], [7.977, 2.748, 7.097], [0.426, 9.484, 7.68], [5.437, 1.64, 15.327], [2.584, 2.646, 5.97], [4.185, 0.449, 6.431], [9.515, 9.741, 5.493], [1.529, 5.683, 10.048], [2.039, 4.202, 7.996], [7.746, 1.691, 8.293], [4.289, 9.861, 14.77], [6.371, 1.012, 7.836], [2.869, 0.964, 9.598], [0.568, 9.525, 6.053], [7.127, 5.694, 16.772], [5.335, 5.273, 9.926], [1.162, 6.13, 11.557], [9.56, 9.828, 8.467], [7.646, 3.877, 14.565], [1.297, 8.131, 5.556], [8.77, 6.295, 10.155], [4.478, 1.306, 9.494], [8.597, 4.931, 5.856], [7.93, 7.962, 11.718], [7.586, 2.198, 9.79], [2.252, 1.699, 12.494], [0.085, 3.268, 6.468], [0.145, 4.336, 14.924], [5.839, 6.72, 10.526], [8.351, 9.051, 7.712], [9.152, 0.88, 8.297], [5.559, 10.349, 7.089], [2.494, 6.38, 12.359], [9.512, 9.941, 13.482], [2.138, 6.81, 7.732], [3.224, 9.898, 10.029], [9.49, 9.113, 9.944], [9.578, 2.746, 13.12], [1.705, 3.035, 13.237], [9.245, 4.48, 8.44], [2.243, 1.184, 8.122], [7.773, 6.522, 7.807], [0.252, 3.833, 13.373], [5.589, 9.071, 15.526], [9.147, 3.828, 6.931], [1.614, 5.299, 5.673], [0.545, 9.874, 13.843], [8.038, 7.598, 5.47], [1.598, 0.23, 5.72], [6.657, 4.666, 9.067], [1.607, 3.85, 6.478], [4.051, 5.562, 8.99], [10.165, 6.702, 6.836], [6.602, 9.758, 5.949], [8.203, 2.495, 13.939], [1.216, 6.734, 6.396], [3.816, 1.477, 13.095], [4.963, 4.203, 11.047], [4.858, 10.109, 9.728], [2.69, 1.112, 6.553], [6.443, 7.137, 11.975], [0.156, 7.425, 11.487], [9.257, 7.706, 10.765], [5.95, 10.264, 10.872], [4.18, 0.984, 14.619], [8.066, 5.465, 8.987], [6.72, 5.87, 12.882], [7.178, 1.713, 12.978], [8.619, 6.443, 6.434], [5.19, 9.317, 8.321], [2.451, 5.576, 8.744], [8.099, 9.102, 6.1], [6.143, 4.309, 22.513], [4.673, 7.81, 23.9], [3.378, 2.563, 24.275], [7.653, 7.904, 18.662], [5.82, 9.559, 24.326], [7.447, 6.139, 20.67], [10.389, 0.839, 18.742], [8.673, 4.311, 22.323], [7.693, 4.374, 18.906], [7.26, 6.059, 22.804], [2.009, 2.562, 22.8], [5.108, 7.526, 19.06], [2.76, 6.054, 20.638], [10.001, 9.379, 20.233], [2.01, 9.561, 22.798], [3.454, 4.22, 20.09], [0.571, 2.559, 24.327], [3.814, 0.888, 20.284], [2.553, 3.738, 18.383], [3.379, 9.564, 24.273], [3.377, 6.066, 24.274], [4.673, 0.809, 23.903], [9.148, 4.446, 20.226], [10.184, 4.074, 18.427], [6.212, 2.845, 19.139], [5.707, 9.664, 17.059], [6.841, 2.718, 17.25], [5.128, 4.665, 19.055], [6.226, 9.484, 19.027], [3.423, 7.811, 22.316], [2.268, 9.716, 20.472], [5.818, 6.059, 24.326], [4.762, 9.586, 20.479], [8.628, 6.062, 24.28], [7.477, 2.351, 20.618], [7.011, 0.91, 16.436], [0.893, 4.312, 22.514], [7.496, 9.615, 20.704], [0.894, 7.812, 22.513], [0.572, 9.561, 24.326], [9.924, 7.811, 23.906], [2.216, 2.411, 20.553], [10.068, 6.206, 20.219], [6.578, 6.119, 18.593], [7.735, 0.411, 18.442], [0.923, 9.623, 18.869], [4.672, 4.309, 23.904], [8.673, 0.811, 22.321], [10.024, 2.592, 20.498], [8.63, 2.563, 24.281], [8.675, 7.81, 22.322], [0.869, 2.627, 18.892], [3.689, 5.316, 14.938], [7.261, 2.561, 22.806], [4.72, 2.673, 20.612], [6.925, 9.816, 14.977], [2.183, 0.342, 17.636], [3.423, 0.812, 22.317], [6.145, 0.811, 22.514], [9.926, 0.81, 23.904], [0.894, 0.811, 22.51], [2.008, 6.063, 22.8], [3.525, 7.9, 20.183], [5.82, 2.56, 24.33], [7.261, 9.561, 22.803], [8.863, 0.777, 20.147], [6.147, 7.81, 22.512], [9.923, 4.31, 23.907], [8.629, 9.564, 24.278], [8.829, 7.718, 20.283], [3.421, 4.311, 22.319], [0.57, 6.061, 24.328], [5.938, 2.278, 11.097], [1.646, 0.988, 16.319], [0.918, 2.267, 16.747], [1.409, 0.44, 12.952], [5.916, 5.38, 14.806], [0.234, 4.969, 12.259], [1.207, 6.066, 17.133], [1.62, 7.505, 17.172], [3.33, 7.579, 13.927], [2.652, 7.929, 16.201], [10.861, 8.434, 17.341], [8.509, 1.686, 15.373], [5.226, 0.982, 18.86], [8.709, 4.061, 16.555], [1.343, 8.533, 13.938], [2.148, 4.343, 16.011], [0.783, 10.597, 15.474], [5.362, 7.528, 15.422], [2.232, 7.895, 18.635], [7.403, 9.916, 12.751], [5.594, 8.261, 12.764], [2.874, 1.536, 15.525]]}, "notes_on_the_results": {"known_limit": "Where our DFT code holds a lanthanide's 4f shell in the core, it uses pslibrary's PAW files with an added f projector. That projector was set by agreement with VASP, so a repeat in VASP isn't wholly independent. "}, "run_times": ["melt and quench of 2 cells with the learned potential PET-MAD, 64 runs (166 atoms): 2,978 to 6,451 s each on 4 vCPUs (AMD EPYC, Intel Xeon).", "r²SCAN relaxation in our DFT code, 128 runs (166 atoms): 169 to 1,270 s each on 16 vCPUs (AMD EPYC, Intel Xeon).", "HSE06 single point in our DFT code, 3 runs (166 atoms): 434 to 578 s each on 16 vCPUs (AMD EPYC)."]}